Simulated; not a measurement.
{"formula": "Tl2CaFeCl6", "space_group": "P2_1/c", "property": "magnetic ground state among collinear orders", "method": {"name": "r²SCAN+U+rVV10 (U = 2.5 eV on Fe)", "program": "dft", "known_error": "On oxides and halides with a U in our tests, it told rightly whether a magnet has a net moment or is an antiferromagnet in 158 of 184, missed measured ordered moments by 0.3 μB on average, and gave an order to 10 of 11 that really have none. Its competing phases and elements may have used any of our builds. Put on one zero, their energies agreed within 0.13 meV per atom in nine of ten, but about one magnetic run in fifty ended in another state."}, "notes": ["The moments are spins alone, and a site's is that within a sphere whose radius is about 0.4 of its atom's shortest bond.", "A label such as Cl2 counts that element's sites, in the structure's order.", "The values with spin–orbit coupling rest on a further run, with no atom moved and the spins started along c. All the others leave it out.", "In our tests on five chlorides and bromides, the gap in r²SCAN with a U was up to 1.5 eV too narrow."], "caution": "Some of these results are doubtful; see the notes after them.", "values": {"magnetic_order": "antiferromagnetic", "kind_of_order_is_decided_in_this_method": false, "net_moment_μB_per_formula_unit": 0.0, "site_moments_μB": {"Fe": [3.61, -3.61], "Cl2": [0.03, -0.03]}, "with_spin_orbit": {"sizes_of_spin_moments_μB": {"Fe": 3.61}}, "without_it_on_the_same_k_points": {"sizes_of_spin_moments_μB": {"Fe": 3.61}}, "list_of_orders": [{"order": "the ground state's order (spins opposed in all of the Fe–Fe pairs at 7.06 Å, none at 7.18 Å and 2/3 at 7.21 Å)", "energy_meV_per_magnetic_atom": -0.5}, {"order": "spins opposed in all of the Fe–Fe pairs at 7.06 Å, all at 7.18 Å and none at 7.21 Å", "energy_meV_per_magnetic_atom": -0.5}, {"order": "spins opposed in none of the Fe–Fe pairs at 7.06 Å, half at 7.18 Å and 2/3 at 7.21 Å", "energy_meV_per_magnetic_atom": -0.3}, {"order": "spins opposed in all of the Fe–Fe pairs at 7.06 Å, half at 7.18 Å and 1/3 at 7.21 Å", "energy_meV_per_magnetic_atom": -0.2}, {"order": "parallel spins", "energy_meV_per_magnetic_atom": 0}]}, "structure": {"cell": {"a": 7.065, "b": 7.21, "c": 12.418, "beta": 124.34}, "sites": [["Tl", "4e", 0.2639, 0.052, 0.7531], ["Ca", "2a", 0, 0, 0], ["Fe", "2d", 0.5, 0, 0.5], ["Cl", "4e", 0.1971, 0.0039, 0.2594], ["Cl", "4e", 0.2466, 0.6917, 0.0305], ["Cl", "4e", 0.338, 0.2134, 0.0307]], "relaxed_in": "r²SCAN+U+rVV10 (U = 2.5 eV on Fe)", "starting_structure": "a calculated one from the Alexandria database"}, "ground_state": {"method": "r²SCAN+U+rVV10", "program": "dft", "energy_above_hull_meV_per_atom": 20}, "notes_on_the_results": {"notes": ["By their coarse meshes of k-points, the list's energies can be several meV off.", "The magnetic order is undecided, since the lowest states are too close to rank with confidence. One of them has a net moment of 4.0 μB per formula unit, and the values are for another. Spins are opposed in all of the Fe–Fe pairs at 7.06 Å and in none at 7.18 Å. The spins form alternating (100) layers, 5.8 Å apart. With its spins parallel, the net moment is 4.00 μB per formula unit, which counts the spin outside the spheres too. The spins lie 7.1 Å or more apart and hardly couple, so they would be paramagnetic at all but the lowest temperatures.", "This is the lowest state found from nine collinear starts. The list's distances and energies, per Fe, are from rougher runs with fewer k-points, on the structure relaxed from parallel spins. With the full k-points, and relaxed only where that promised a gain, this state lies 0.4 meV per Fe below parallel spins. Relaxing this order promised next to no gain, so its structure is the one to which the parallel start relaxed. In the rougher runs, an opposed order at −0.3 meV per Fe has a gap in r²SCAN+U+rVV10 that is 0.07 eV wider than parallel spins'. The list leaves out further states, from −0.2 up.", "The electrons with a U may settle in several states, and this is the lowest that a search found in this cell."]}}